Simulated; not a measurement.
{"formula": "ThAgSn", "space_group": "P6_3/mmc", "property": "Bader charges", "method": {"name": "r²SCAN, with Bader's analysis of the density", "program": "our DFT code", "known_error": "In our tests on over 100 crystals, our DFT code's and VASP's mean charges of an element differed by 0.01 e in the median, and by about 0.3 e at most, in perchlorates, where our DFT code's match a calculation with all the electrons."}, "notes": ["A Bader charge is not an oxidation state: in a salt it's usually smaller, and in an alloy it also counts how the atoms share the space.", "Our own script averages the atoms' charges, and gives any maximum of the density on a bond between two like atoms of a non-metal or metalloid to those atoms.", "Electrons between the atoms, as in an electride, count as an atom's unless the density has a maximum there.", "The values leave out spin–orbit coupling."], "values": {"mean_charges_e": {"Th": 1.54, "Ag": -0.68, "Sn": -0.86}, "mean_basin_volumes_Å3": {"Th": 25.5, "Ag": 22.4, "Sn": 28.3}}, "structure": {"cell": {"a": 4.787, "c": 7.684}, "sites": [["Th", "2a", 0, 0, 0], ["Ag", "2c", "1/3", "2/3", 0.25], ["Sn", "2d", "1/3", "2/3", 0.75]], "relaxed_in": "r²SCAN", "starting_structure": "a calculated one from the Open Quantum Materials Database"}, "ground_state": {"method": "r²SCAN", "program": "our DFT code", "energy_above_hull_meV_per_atom": 0, "magnetic_order": "none"}, "run_times": {"this_property": ["Our DFT code, r²SCAN single point with Bader charges (6 atoms, 847 k-points): 18 s on 4 vCPUs (Intel Xeon)."]}}